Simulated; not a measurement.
{"property": "XPS core-level shifts at a defect", "host": "silicon", "formula": "Si", "space_group": "Fd-3m", "defect": "Pt on a site of Si next to Te on a site of Si", "symbol": "Pt_Si–Te_Si(0)", "charge": 0, "series": ["Core-level shifts of Te in silicon", "Core-level shifts of the host's atoms around a guest on a site of Si next to Te on a site of Si in silicon"], "method": "Every value is calculated by DFT, and not measured, in the plane-wave PAW program VASP 6.6.1. The cell has 216 sites, on a lattice from r²SCAN in our DFT code, with one mean-value k-point, a cutoff of 320 eV and the PAW files Pt, Si_GW and Te_GW. The start is the lowest state of this charge in an earlier search of many sites, shapes and spins, in r²SCAN and HSE06. Its relaxation is in the meta-GGA r²SCAN, as a closed shell. That state's bonds, charges and core levels are used to choose at most three atoms, within 5.5 Å of the defect. On that structure, r²SCAN, the screened hybrid HSE06 and the GGA PBEsol give each one's binding energy as the difference of two total energies (ΔSCF), without and with a whole core hole. Its electron leaves the cell, the valence electrons relax, and the atoms and the other core electrons are held. The hole has no spin, and there is no spin–orbit coupling. Such an energy holds a constant of the PAW file, so only its shift is given, from a reference in the same supercell. Our own code aligns each cell with the perfect one by its far atoms' core levels, and takes out the potential of a charged defect's images, as Kumagai and Oba's point charges (Phys. Rev. B 89, 195205) in the crystal's calculated static permittivity. The warm-ups start from neutral atoms' density, which in a charged cell draws a harmless warning from VASP's mixer (BRMIX).", "definitions": "A positive shift is to a higher binding energy. It's that between two peaks of one sample, with one Fermi level, in the limit of few defects. A defect that moves the Fermi level also moves all the peaks together, which isn't counted. A charged defect's own potential is counted, with no screening by free carriers or by a nearby defect of the other sign. The initial-state part is from the Kohn–Sham core level in the ground state, and the screening part is the rest, which is negative where the electrons screen the hole better than at the reference. The final state is the one that an SCF with a closed shell reached, and there are no satellites, widths or intensities. Few atoms lie beside a dilute defect, so a shift doesn't show that its peak could be seen. A small v is a vacancy.", "lab_check": "This method missed its lab check, whose mark was a mean miss of 25%. On 36 shifts of a host's atom with one or two known bonds changed, r²SCAN's mean miss was 0.63 eV, or 56% of the measured shifts' mean size (59% in HSE06 and 52% in PBEsol). Of the 34 that were measured at 0.3 eV or more, it gave 33 the right sign and 1 almost no shift, but it gave the smaller shift of Si–H in silicon the wrong sign. All are lines of O, C, Si, Ge or As, so no metal's line was checked, and none was measured at a lone defect in a bulk crystal. They are of the same bond at a surface, at an interface or in a film, where its strain, screening and charge differ. Our shift was too large in 13 of the 14 where our defect was charged (mostly O–H), and too small in 15 of the 22 where it was neutral. On 6 shifts between two forms of a guest, mostly in heavily doped or implanted samples, r²SCAN's mean miss was 2.55 eV (89%), with every sign right. Most of that miss is from two shifts in SiO₂ between forms of opposite charge, which it made about 2.5 times too large.", "known_error": "In our tests in r²SCAN, a cell about twice as large moved 35 shifts at 16 charged defects by a mean 0.02 eV (1.5% of their mean size) and at most 0.08, and 12 shifts at 6 neutral ones by a mean 0.04 eV (6%) and at most 0.15, at a deep defect in silicon. A cutoff of 600 eV with harder PAW files for the light elements moved 20 shifts by a mean 0.01 eV (0.7%). Like atoms' core levels in the perfect cells differ by up to 0.04 eV, and mostly by under 0.01, so a shift of under 0.1 eV means little. Searching 61 defects again, with three times the random moves, found a lower state at 7 of their 183 stable charges (4%).", "notes": ["In the search for starts, another spin was too close to this closed shell to tell which is lower.", "Of the reference Pt_Si(0): In the search for starts, another spin was too close to this closed shell to tell which is lower.", "With one k-point, atoms that should be alike beside a deep defect in silicon can differ in their places and shifts, and the most shifted of them is the one given. ", "In our tests on a few gas molecules, the frozen core of this PAW file for Si made Si 2p shifts about 10% larger than all-electron ΔSCF's in PySCF with bonds to F or Cl, and about 20% with bonds to O."], "run_times": ["r²SCAN relaxation in VASP, with core levels and a triplet's single point, 3 runs (216 atoms): 749 to 1,286 s each on 16 vCPUs (AMD EPYC, Intel Xeon).", "r²SCAN relaxation of the perfect cell in VASP, with core levels and Bader charges (216 atoms): 466 s on 16 vCPUs (AMD EPYC).", "r²SCAN single point in VASP, and its Bader charges in critic2 (216 atoms): 447 s on 16 vCPUs (Intel Xeon).", "r²SCAN single points without a core hole and with each, in VASP, from a semilocal warm-up, 4 runs (216 atoms): 386 to 1,395 s each on 16 vCPUs (AMD EPYC, Intel Xeon).", "HSE06 single point without a core hole, in VASP, from a semilocal warm-up, 3 runs (216 atoms): 758 to 1,764 s each on 16 vCPUs (AMD EPYC, Intel Xeon).", "HSE06 single point with a core hole, in VASP, from a semilocal warm-up, 4 runs (216 atoms): 870 to 1,541 s each on 16 vCPUs (AMD EPYC, Intel Xeon).", "PBEsol single points without a core hole and with each, in VASP, from a semilocal warm-up, 3 runs (216 atoms): 297 to 1,021 s each on 16 vCPUs (AMD EPYC, Intel Xeon).", "PBEsol single point without a core hole, in VASP, from a semilocal warm-up (216 atoms): 156 s on 16 vCPUs (AMD EPYC)."]}